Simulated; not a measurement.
{"layers_of": "acac", "formula": "C5H7O2", "series": "Only the coverage changes.", "abbreviations": {"acac": "acetylacetonate, C5H7O2"}, "face": "Mo(111)", "about": "Part of a network of reactions for the thermal atomic layer deposition of Mo on itself. The slab was cut from the crystal at rev-vdW-DF2's lattice (a = 3.149 Å), and is 9.7 Å thick, with its lowest 50% of atoms held. In rev-vdW-DF2 its surface energy is 8% above that of the lowest face that was tried, (110). In rev-vdW-DF2's tests of this slab with Cl, CO and an adatom, a finer k-mesh than the energies' moved an energy of adsorption by up to 0.03 eV (1.5%), a wider cell (where the site was the same) by 0.010 eV (0.6%), and more held layers by 0.06 eV (3.7%), where the percentages are of those energies' mean size.", "method": "Plane-wave PAW DFT in our DFT code. rev-vdW-DF2 made the structures and vibrations, from starts that learned potentials proposed, and r²SCAN+rVV10, optB88-vdW and RPBE are single points on those structures. optB88-vdW is close kin to rev-vdW-DF2, so their agreement shows little. RPBE has no dispersion, so it binds large fragments too weakly, to the slab and to each other. A star marks what is adsorbed. Energies are electronic, with no zero-point energy unless they say so. PET-MAD ran with D3 dispersion. The slab is Mo84, with its lowest 42 atoms held, in a cell of 1.20 nm² by 30 Å, with a dipole correction. Its k-mesh is 2×2 shifted for structures and 3×3 shifted for energies, which are extrapolated from a Gaussian smearing of 0.2 eV. Each energy had a search for lower electronic states. rev-vdW-DF2's also tested for a magnet, and the other methods have spin only where it found one. Each layer is the lowest that was found with every copy whole and touching the slab, and with no atom of the slab over about 1.8 Å from its site. It has to repeat with the cell, so an order that doesn't fit is missed. Copies may not come within bonding distance, of about 1.25 single bonds, except by metal, Si or B atoms, or as bare P. Nothing here tests a layer against breaking up, or against a compound of the film. The cell holds only a few copies, and some counts can't pack evenly in it. So where the binding jumps, and by how much, depends on the cell as well as on the ligand. ", "known_errors": ["Against 9 binding energies of H, O and small molecules on Ru, Rh and Ir, derived from measurements, the mean absolute error was 0.33 eV (29% of the mean size) in rev-vdW-DF2, 0.49 (43%) in r²SCAN+rVV10, 0.33 (29%) in optB88-vdW and 0.29 (25%) in RPBE. In rev-vdW-DF2, all of them were too strong. RPBE's error is mostly that of NH₃ and two alkanes, which it binds too weakly or not at all. In rev-vdW-DF2, 7 differences between them of over 0.2 eV (0.61 on average) were 25% off, and 100% had the right sign. So rev-vdW-DF2 missed our pass mark (0.2 eV and 25%, with differences under 50% off and 85% right in sign). Trends between faces are barely tested. No measured case had a halogen, a precursor or a large ligand, or was on Mo or a compound.", "Against the 7 densest layers seen in vacuum on Ru and Rh, the mean absolute error was 0.10 of a layer (17% of the mean size) in rev-vdW-DF2, 0.14 (23%) in r²SCAN+rVV10, 0.10 (17%) in optB88-vdW and 0.08 (14%) in RPBE. Ours end where one more molecule binds by under 30 kT, partly at assumed temperatures, and Cl's and Br's were 56% and 31% too dense in rev-vdW-DF2, though slow sticking may limit the measured ones. Against 2 measured falls of binding with coverage on Ru, the mean absolute error was 0.18 eV (41% of the mean size) in rev-vdW-DF2, 0.15 (34%) in r²SCAN+rVV10, 0.18 (40%) in optB88-vdW and 0.07 (16%) in RPBE. So rev-vdW-DF2 met our pass mark (20% in the layers, and 0.2 eV and 50% in the falls). No measured case was of a large ligand, or on Mo or a compound.", "For 42 random fragments and faces, a search twice as long from another seed differed by 0.010 eV a copy on average over 216 counts (4% of their mean change with coverage), and 0.24 at worst, where no atom of the slab had moved by over 0.8 Å. Where one had, it was 0.037 eV a copy on average over 69 counts (11% of their mean change with coverage), and 0.23 at worst.", "In 54 random cases with no spin in the narrower cells, VASP's r²SCAN+rVV10 gave the changes in a copy's mean energy with coverage within 0.011 eV of this program's on average (2.4% of their mean size), and 0.05 eV at worst."], "search": "At each count the learned potential PET-MAD began 48 to 96 relaxations, of ordered and random arrangements and of changes to the lowest. Another learned potential also ranked the lowest, with short anneals. DFT relaxed up to 5 of each count, and a lower one may exist.", "reaction": "5 CH4(g) + 2 H2O(g) → acac* + 8.5 H2(g)", "how_to_read": "A further copy's energy is the mean for those added since the row before. Structures have z from the clean slab's highest atom, and leave out H. Distances between copies leave out H.", "clean_face_in_rev-vdW-DF2": {"sides_Å": [[11.78, 0.0], [-5.89, 10.2]], "repeats_of_its_smallest_cell": 7, "work_function_eV": 4.27, "highest_atoms_Å": "Mo 2.52 6.31 -1.44; Mo 5.88 3.40 -1.44; Mo 9.25 0.48 -1.44; Mo -1.69 4.86 -1.44; Mo 1.68 1.94 -1.44; Mo -0.85 9.23 -1.44; Mo 6.72 7.77 -1.44; Mo -0.01 6.80 -0.72; Mo 3.36 3.88 -0.72; Mo 6.73 0.97 -0.72; Mo 7.57 5.34 -0.72; Mo -0.85 2.43 -0.72; Mo -3.37 9.71 -0.72; Mo 4.20 8.26 -0.72; Mo 1.67 8.74 0.00; Mo 5.04 5.83 0.00; Mo 8.41 2.91 0.00; Mo -2.53 7.28 0.00; Mo 0.83 4.37 0.00; Mo 4.20 1.45 0.00; Mo -0.01 0.00 0.00"}, "layers": [{"copies": 1, "per_nm²": 0.8, "each_further_copy_eV": {"rev-vdW-DF2": 2.35, "r²SCAN+rVV10": 2.69, "optB88-vdW": 2.24, "RPBE": 4.97, "range": "2.73 eV, 89% of their mean size (0.45 eV without RPBE)", "signs": "agree"}, "in_rev-vdW-DF2": {"copies_by_their_bonds": {"C to 1 Mo (×4); H to 1 Mo (×2); O to 2 Mo (×2)": 1}, "bonds_to_the_slab_Å": {"C–Mo": "2.32 to 2.54", "H–Mo": "2.09 to 2.10", "O–Mo": "2.14 to 2.15"}, "mean_bader_charge_e": -1.6, "work_function_eV": 3.63, "largest_move_of_a_slab_atom_Å": 0.16, "structure_Å": "C -3.31 6.80 2.46; C -2.75 5.60 1.74; O -3.73 4.70 1.32; C -1.42 5.19 2.00; C -0.80 3.93 1.73; C 0.46 3.56 2.46; O -1.56 2.83 1.31"}}, {"copies": 2, "per_nm²": 1.7, "each_further_copy_eV": {"rev-vdW-DF2": 2.36, "r²SCAN+rVV10": 2.74, "optB88-vdW": 2.14, "RPBE": 4.9, "range": "2.76 eV, 91% of their mean size (0.60 eV without RPBE)", "signs": "agree"}, "mean_of_all_copies_eV": {"rev-vdW-DF2": 2.35, "r²SCAN+rVV10": 2.71, "optB88-vdW": 2.19, "RPBE": 4.94}, "in_rev-vdW-DF2": {"copies_by_their_bonds": {"C to 1 Mo (×2); O to 1 Mo; O to 2 Mo": 1, "C to 1 Mo (×4); H to 1 Mo (×2); O to 2 Mo (×2)": 1}, "bonds_to_the_slab_Å": {"C–Mo": "2.29 to 2.55", "H–Mo": "2.07 to 2.10", "O–Mo": "2.00 to 2.16"}, "to_the_nearest_other_copy_Å": "3.11", "mean_bader_charge_e": -1.48, "work_function_eV": 3.44, "largest_move_of_a_slab_atom_Å": 0.18, "structure_Å": "C -0.97 9.01 2.41; C -2.30 9.00 1.70; O -2.71 10.27 1.29; C -3.32 8.16 2.33; C -4.69 8.39 2.48; C -5.47 7.55 3.46; O -5.35 9.36 1.91; C 1.65 3.82 2.41; C 2.42 4.94 1.75; O 3.68 4.58 1.31; C 2.05 6.28 1.98; C 2.79 7.48 1.68; C 2.55 8.74 2.47; O 4.12 7.37 1.26"}}, {"copies": 3, "per_nm²": 2.5, "each_further_copy_eV": {"rev-vdW-DF2": 3.03, "r²SCAN+rVV10": 3.46, "optB88-vdW": 2.78, "RPBE": 5.44, "range": "2.66 eV, 72% of their mean size (0.68 eV without RPBE)", "signs": "agree"}, "mean_of_all_copies_eV": {"rev-vdW-DF2": 2.58, "r²SCAN+rVV10": 2.96, "optB88-vdW": 2.39, "RPBE": 5.11}, "in_rev-vdW-DF2": {"copies_by_their_bonds": {"O to 1 Mo; O to 2 Mo": 1, "C to 1 Mo (×3); H to 1 Mo; O to 2 Mo (×2)": 1, "C to 1 Mo (×3); C to 2 Mo (×2); H to 1 Mo (×2); O to 2 Mo (×2)": 1}, "bonds_to_the_slab_Å": {"C–Mo": "2.26 to 2.68", "H–Mo": "2.09 to 2.13", "O–Mo": "1.97 to 2.31"}, "to_the_nearest_other_copy_Å": "3.06 to 3.25", "mean_bader_charge_e": -1.41, "work_function_eV": 2.95, "largest_move_of_a_slab_atom_Å": 0.23, "structure_Å": "C 12.06 0.39 3.32; C 11.12 1.40 2.76; O 11.04 1.42 1.45; C 10.37 2.24 3.60; C 9.28 3.04 3.26; C 8.55 3.86 4.30; O 8.77 3.10 2.07; C 1.52 10.14 2.84; C 0.41 9.97 1.82; O 0.02 11.22 1.30; C -0.55 8.95 2.02; C -1.95 8.91 1.69; C -2.83 7.97 2.49; O -2.62 10.09 1.33; C 1.79 3.52 2.43; C 2.65 4.54 1.76; O 3.91 4.15 1.33; C 2.42 5.91 1.83; C 3.57 6.80 1.55; C 4.76 6.65 2.49; O 3.25 8.15 1.31"}}, {"copies": 4, "per_nm²": 3.3, "each_further_copy_eV": {"rev-vdW-DF2": 3.9, "r²SCAN+rVV10": 4.21, "optB88-vdW": 3.5, "RPBE": 7.64, "range": "4.14 eV, 86% of their mean size (0.71 eV without RPBE)", "signs": "agree"}, "mean_of_all_copies_eV": {"rev-vdW-DF2": 2.91, "r²SCAN+rVV10": 3.27, "optB88-vdW": 2.67, "RPBE": 5.74}, "in_rev-vdW-DF2": {"copies_by_their_bonds": {"C to 2 Mo; O to 2 Mo (×2)": 2, "C to 1 Mo; C to 2 Mo; O to 1 Mo; O to 2 Mo": 1, "C to 1 Mo; O to 2 Mo (×2)": 1}, "bonds_to_the_slab_Å": {"C–Mo": "2.33 to 2.57", "O–Mo": "2.06 to 2.31"}, "to_the_nearest_other_copy_Å": "2.79 to 2.90", "mean_bader_charge_e": -1.42, "work_function_eV": 3.3, "largest_move_of_a_slab_atom_Å": 0.21, "structure_Å": "C 6.45 2.06 2.61; C 7.38 1.24 1.74; O 6.68 0.10 1.26; C 8.67 0.97 2.36; C 9.49 -0.12 2.25; C 10.60 -0.32 3.25; O 9.36 -1.09 1.34; C -5.20 7.32 2.45; C -4.31 6.37 1.69; O -5.03 5.25 1.29; C -2.98 6.18 2.25; C -2.53 4.89 2.65; C -1.93 4.80 4.04; O -2.70 3.81 2.00; C 0.59 3.15 3.07; C 1.03 2.05 2.16; O 0.07 1.66 1.31; C 2.27 1.49 2.28; C 2.79 0.27 1.68; C 3.72 -0.50 2.60; O 1.78 -0.63 1.22; C 0.71 7.78 3.08; C 1.34 6.81 2.11; O 0.43 6.09 1.37; C 2.67 6.47 2.24; C 3.44 5.31 1.80; C 4.17 4.72 3.01; O 2.64 4.27 1.22"}}, {"copies": 5, "per_nm²": 4.2, "each_further_copy_eV": {"rev-vdW-DF2": 5.82, "r²SCAN+rVV10": 6.38, "optB88-vdW": 5.46, "RPBE": 7.95, "range": "2.49 eV, 39% of their mean size (0.92 eV without RPBE)", "signs": "agree"}, "mean_of_all_copies_eV": {"rev-vdW-DF2": 3.49, "r²SCAN+rVV10": 3.89, "optB88-vdW": 3.23, "RPBE": 6.18}, "in_rev-vdW-DF2": {"copies_by_their_bonds": {"C to 1 Mo; C to 2 Mo; O to 1 Mo; O to 2 Mo": 1, "C to 1 Mo; C to 2 Mo; O to 2 Mo": 1, "C to 1 Mo (×3); O to 2 Mo (×2)": 1, "O to 1 Mo (×2)": 1, "O to 1 Mo; O to 2 Mo": 1}, "bonds_to_the_slab_Å": {"C–Mo": "2.30 to 2.56", "O–Mo": "1.99 to 2.27"}, "to_the_nearest_other_copy_Å": "2.75 to 2.85", "mean_bader_charge_e": -1.11, "work_function_eV": 3.13, "largest_move_of_a_slab_atom_Å": 0.32, "structure_Å": "C 1.74 1.90 2.05; C 2.46 0.67 1.57; O 1.66 -0.42 1.26; C 3.65 0.41 2.34; C 4.16 -0.88 2.64; C 4.61 -1.12 4.06; O 4.17 -1.88 1.86; C 5.63 2.97 2.14; C 6.71 2.03 1.66; O 6.16 0.80 1.27; C 7.93 1.97 2.45; C 8.04 2.70 3.71; C 8.82 2.05 4.85; O 7.48 3.77 3.98; C -3.74 6.63 2.75; C -3.03 5.68 1.82; O -3.89 4.73 1.32; C -1.64 5.52 1.79; C -0.85 4.25 1.73; C -0.66 3.92 3.22; O -1.50 3.11 1.17; C 1.87 9.09 4.22; C 1.80 7.90 3.31; O 1.77 8.17 2.04; C 1.86 6.63 3.86; C 1.99 5.36 3.24; C 2.41 4.22 4.14; O 1.78 5.12 2.00; C 5.41 10.23 3.31; C 5.02 8.92 2.71; O 4.86 8.88 1.42; C 4.96 7.85 3.59; C 4.93 6.48 3.33; C 5.17 5.59 4.52; O 4.79 5.97 2.15"}}, {"copies": 6, "per_nm²": 5.0, "each_further_copy_eV": {"rev-vdW-DF2": 8.59, "r²SCAN+rVV10": 9.31, "optB88-vdW": 8.2, "RPBE": 10.49, "range": "2.29 eV, 25% of their mean size (1.11 eV without RPBE)", "signs": "agree"}, "mean_of_all_copies_eV": {"rev-vdW-DF2": 4.34, "r²SCAN+rVV10": 4.8, "optB88-vdW": 4.05, "RPBE": 6.9}, "in_rev-vdW-DF2": {"copies_by_their_bonds": {"O to 1 Mo": 2, "C to 1 Mo (×3); H to 1 Mo; O to 3 Mo (×2)": 1, "O to 1 Mo; O to 2 Mo": 1, "C to 1 Mo (×2); C to 2 Mo; O to 1 Mo; O to 3 Mo": 1, "O to 3 Mo": 1}, "bonds_to_the_slab_Å": {"C–Mo": "2.15 to 2.62", "H–Mo": "2.09", "O–Mo": "2.02 to 2.42"}, "to_the_nearest_other_copy_Å": "2.58 to 2.89", "mean_bader_charge_e": -0.98, "work_function_eV": 4.33, "largest_move_of_a_slab_atom_Å": 0.47, "structure_Å": "C 8.54 1.02 3.03; C 7.81 2.31 3.23; O 7.79 3.09 2.17; C 7.25 2.53 4.47; C 6.24 3.48 4.91; C 6.02 3.62 6.41; O 5.52 4.12 4.14; C 4.02 8.59 3.45; C 4.53 8.32 2.09; O 3.65 7.69 1.24; C 5.89 8.23 1.78; C 6.24 6.91 1.18; C 6.16 5.77 2.15; O 7.37 6.91 0.35; C -0.55 5.01 2.65; C -0.36 3.56 2.53; O -0.06 3.14 1.31; C -0.38 2.68 3.58; C 0.08 1.35 3.49; C 0.40 0.71 4.83; O 0.29 0.71 2.40; C -3.52 8.09 4.40; C -3.06 6.85 3.68; O -2.83 6.95 2.39; C -2.92 5.68 4.40; C -2.95 5.60 5.85; C -2.31 4.36 6.46; O -3.38 6.48 6.61; C -0.19 8.43 2.61; C -0.97 8.90 1.38; O 0.02 9.58 0.53; C -2.10 9.94 1.67; C -1.50 10.94 2.55; C -1.75 10.99 4.02; O -0.64 11.72 2.01; C 2.89 3.22 2.84; C 2.70 4.63 2.49; O 2.83 4.93 1.16; C 2.43 5.63 3.38; C 2.10 5.44 4.79; C 1.73 6.70 5.56; O 2.08 4.35 5.39"}}], "denser_layers": "The search stopped once further copies bound over 3.5 eV more weakly than a lone one on PET-MAD. Beyond 5 in the cell further copies bind over 3.5 eV more weakly than a lone one in rev-vdW-DF2, so those rows are forced packings. A real layer may saturate well before that.", "whether_the_methods_agree_on_further_copies": {"margin_eV": 0.05, "on_each_member's_sign": {"agree": 6, "disagree": 0}, "on_each_pair's_order": {"agree": 14, "disagree": 1}}, "run_times": ["a search for a fragment's layers with the learned potential PET-MAD (182 atoms): 3,599 s on 16 vCPUs (AMD EPYC).", "anneals by molecular dynamics, and relaxations with a learned potential, and not DFT, 6 runs (98 to 168 atoms): 86 to 193 s each on one shared H100.", "relaxations with a learned potential, and not DFT, 6 runs (98 to 168 atoms): 2 to 5 s each on one shared H100.", "rev-vdW-DF2 relaxation of a slab in our DFT code, 25 runs (84 to 168 atoms): 64 to 2,424 s each on 16 vCPUs (AMD EPYC, Intel Xeon).", "rev-vdW-DF2 single point on a slab in our DFT code, with a search for lower electronic states, 8 runs (84 to 168 atoms): 34 to 1,018 s each on 16 vCPUs (AMD EPYC).", "r²SCAN+rVV10 single point on a slab in our DFT code, with a search for lower electronic states, 7 runs (84 to 168 atoms): 306 to 1,125 s each on 16 vCPUs (AMD EPYC, Intel Xeon).", "optB88-vdW single point on a slab in our DFT code, with a search for lower electronic states, 7 runs (84 to 168 atoms): 106 to 317 s each on 16 vCPUs (AMD EPYC, Intel Xeon).", "RPBE single point on a slab in our DFT code, with a search for lower electronic states, 7 runs (84 to 168 atoms): 67 to 291 s each on 16 vCPUs (AMD EPYC, Intel Xeon)."]}